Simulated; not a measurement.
{"formula": "CsAuBrCl2", "space_group": "I4/mmm", "property": "spin–orbit splittings at the band edges", "method": {"name": "r²SCAN with spin–orbit coupling", "program": "dft", "known_error": "In our tests on 11 semiconductors with no atom heavier than tellurium, r²SCAN's split-off energies were typically 5% under the measured ones (in Carrier and Wei, arXiv:cond-mat/0403409), while its gaps are usually too narrow, and its spin splittings have had only one test against measurement (Sakano et al., arXiv:1205.3005)."}, "notes": ["The bands, and so the gap, were made self-consistent with spin–orbit coupling, with no atom moved.", "The crystal has an inversion, which with time reversal keeps every level twofold, so no band's spins are split.", "Coordinates of k are in the reciprocal axes of the conventional cell."], "caution": "The crystal's structure or ground state is in some doubt; see the notes after the results.", "values": {"r²SCAN_gap_without_the_coupling_eV": 0.64, "r²SCAN_gap_with_the_coupling_eV": 0.62, "valence_top_at": "near k = (0.4, 0, 0.02)", "conduction_bottom_at": "near k = (0.5, 0, 0)", "valence_spin_splitting_meV": 0, "valence_spin_splitting_coefficient_α_eV_Å": 0, "conduction_spin_splitting_meV": 0, "conduction_spin_splitting_coefficient_α_eV_Å": 0}, "structure": {"cell": {"a": 7.409, "c": 11.186}, "sites": [["Cs", "4d", 0, 0.5, 0.25], ["Au", "2a", 0, 0, 0], ["Au", "2b", 0, 0, 0.5], ["Br", "4e", 0, 0, 0.2177], ["Cl", "8h", 0.2763, 0.2763, 0]], "relaxed_in": "r²SCAN+rVV10", "starting_structure": "a calculated one from the Open Quantum Materials Database"}, "ground_state": {"method": "r²SCAN+rVV10", "program": "dft", "energy_above_hull_meV_per_atom": 15, "magnetic_order": "none"}, "notes_on_the_results": {"notes": ["Without the coupling, neither edge is a threefold level that lies clear of the other bands, so no split-off energy is given.", "The remaining notes are on the crystal's structure and ground state.", "In our tests on compounds of Rh, Ir, Pd, Pt or Au with oxygen or a halogen, so narrow a gap in r²SCAN+rVV10 was typically 45 to 65% narrower than HSE06's, which may itself be too wide."]}, "run_times": {"this_property": ["r²SCAN single point, 2 runs (10 atoms): 8 s (3×3×3 k-mesh) and 13 s (5×5×5 k-mesh) on 4 vCPUs (Intel Xeon).", "r²SCAN single point with band energies, 2 runs (10 atoms, 75 k-points): 18 s (bands at 17 k-points) and 33 s (bands at 63 k-points) on 4 vCPUs (Intel Xeon).", "r²SCAN+SOC single point with band energies (10 atoms, 75 k-points, with a search for the band edges over many further k-points): 21 s on 16 vCPUs (Intel Xeon).", "Together these used 10 vCPU-minutes."]}}